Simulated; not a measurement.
{"step": "HCl* → Cl* + H*", "covered_by": "Cl*, 7 in the cell, or 6.8 a nm²", "face": "Ir(111)", "about": "Part of a network of reactions for the thermal atomic layer deposition of Ir on itself. The slab was cut from the crystal at rev-vdW-DF2's lattice (a = 3.859 Å), and is 11.1 Å thick, with its lowest 67% of atoms held. In rev-vdW-DF2's tests of this slab with Cl, CO and an adatom, a finer k-mesh than the energies' moved an energy of adsorption by up to 0.02 eV (1.0%), a wider cell (where the site was the same) by 0.05 eV (2.3%), and more held layers by 0.06 eV (2.9%), where the percentages are of those energies' mean size.", "method": "Plane-wave PAW DFT in our DFT code. rev-vdW-DF2 made the structures and vibrations, from starts that learned potentials proposed, and r²SCAN+rVV10, optB88-vdW and RPBE are single points on those structures. optB88-vdW is close kin to rev-vdW-DF2, so their agreement shows little. RPBE has no dispersion, so it binds large fragments too weakly, to the slab and to each other. A star marks what is adsorbed. Energies are electronic, with no zero-point energy unless they say so. PET-MAD ran with D3 dispersion. The slab is Ir96, with its lowest 64 atoms held, in a cell of 1.03 nm² by 27.5 Å, with a dipole correction. Its k-mesh is 2×2 shifted for structures and 3×3 shifted for energies, which are extrapolated from a Gaussian smearing of 0.2 eV. Each energy had a search for lower electronic states. rev-vdW-DF2's also tested for a magnet, and the other methods have spin only where it found one. In a bond or a structure the slab's atoms are marked (s) and the layer's (l), and z is from the slab's highest atom under the layer alone. Atoms count as bonded within 1.22 times the sum of their covalent radii plus 0.1 Å, and hollows of different stacking aren't told apart. Wavenumbers are with the slab held still, so by the reduced mass the stretch of a bond to one of its atoms is too low, by up to about half where that atom is much the lighter. The layer is held still too, so the stretch of a heavy atom's bond to one of its light atoms can be several times too low. The layer's copies are spectators, and whatever the equation names is added to them. Every structure has that same count, which stay whole on the slab but are arranged anew, and its energy is taken against the layer alone, as its own search arranged it, which needn't be the lowest way. What is added can squeeze the spectators into the rest of a small cell, which can cost more than on a wide face at this coverage. Only a metal atom that is added, bare or in a complex, may bond to spectators, and not if one of its ligands is their like. Any other bond to one counts as another species, and so as another step. Whether such a layer would form, or last at a process's temperature, isn't tested here. Each reactant and product is at its lowest found, in a cell of its own with the whole layer.", "the_layer_alone_in_rev-vdW-DF2": {"copies_by_their_bonds": {"Cl to 2 Ir": 4, "Cl to 3 Ir": 2, "Cl to 1 Ir": 1}}, "search": "The learned potential PET-MAD began 18 scans and 40 guesses with the bonds half made, tried tops in 64 further arrangements of the spectators, and refined the lowest. DFT tried 3 of its lowest paths, and a lower one may exist. Moves between sites, of the spectators too, are taken to be faster than the step.", "known_errors": ["Against 15 barriers of small molecules on Ru, Rh, Ir and NiAl, derived from measurements (three are those of functionals that match molecular beams, one of them RPBE), the mean absolute error was 0.41 eV (46% of the mean size) in rev-vdW-DF2, 0.50 (55%) in r²SCAN+rVV10, 0.35 (39%) in optB88-vdW and 0.16 (18%) in RPBE. On average rev-vdW-DF2 put the 7 from the gas 0.56 eV (77%) too low, the 5 splittings on the surface 0.29 eV (31%) too low and the 3 recombinations 0.28 eV (22%) too high. In rev-vdW-DF2, 29 differences between them of over 0.2 eV (0.87 on average) were 58% off, and 86% had the right sign. So rev-vdW-DF2 missed our pass mark (0.2 eV and 25%, with differences under 50% off and 85% right in sign). RPBE met it. Trends between faces are barely tested. No measured case had a halogen, a precursor or a large ligand, or was on Mo or a silicide.", "That check is of clean faces. Among spectators only two values were checked, water's binding among O on Ru and CO's barrier to burning among O on Rh (with 0.44 of a layer, against the measured 0.5), and the mean absolute error was 0.18 eV (20% of the mean size) in rev-vdW-DF2, 0.33 (37%) in r²SCAN+rVV10, 0.18 (21%) in optB88-vdW and 0.27 (30%) in RPBE. These are too few for a pass.", "A lower arrangement may exist. A fragment that is no step's reactant has seldom had such a start.", "Of 161 random states and tops on covered faces, a search twice as long from another seed found one lower by over 0.1 eV for 29 (18%), by 1.12 eV at most, and only a higher one for 25. It found one for 1 of the 2 that had none.", "In 14 random cases with no spin in the narrower cells, VASP's r²SCAN+rVV10 gave the saddles' heights over their two ends within 0.008 eV of this program's on average (1.0% of their mean size), and 0.04 eV at worst."], "outcome": "The top is a saddle that was converged on DFT's forces, with a negative curvature along its mode. DFT relaxations from its two sides gave the structures before and after it. Those could stop at 0.05 eV/Å, so either may be a shelf and no true minimum.", "top_above_the_reactants_eV": {"covered": {"rev-vdW-DF2": 0.06, "r²SCAN+rVV10": 0.02, "optB88-vdW": 0.09, "RPBE": 0.41, "range": "0.39 eV, 269% of their mean size (0.07 eV without RPBE)"}, "clean": {"rev-vdW-DF2": 0.02, "r²SCAN+rVV10": 0.02, "optB88-vdW": 0.03, "RPBE": 0.06}}, "top_above_the_free_molecule_eV": {"covered": {"rev-vdW-DF2": -0.24, "r²SCAN+rVV10": -0.33, "optB88-vdW": -0.25, "RPBE": 0.45, "range": "0.78 eV, 246% of their mean size (0.09 eV without RPBE)", "signs": "differ, but only by RPBE's"}, "clean": {"rev-vdW-DF2": -0.26, "r²SCAN+rVV10": -0.37, "optB88-vdW": -0.24, "RPBE": 0.27}}, "top_above_the_products_eV": {"covered": {"rev-vdW-DF2": 0.91, "r²SCAN+rVV10": 0.96, "optB88-vdW": 0.93, "RPBE": 0.82, "range": "0.14 eV, 15% of their mean size (0.05 eV without RPBE)"}, "clean": {"rev-vdW-DF2": 1.19, "r²SCAN+rVV10": 1.38, "optB88-vdW": 1.14, "RPBE": 1.01}}, "reaction_energy_eV": {"covered": {"rev-vdW-DF2": -0.84, "r²SCAN+rVV10": -0.94, "optB88-vdW": -0.84, "RPBE": -0.41, "range": "0.53 eV, 70% of their mean size (0.10 eV without RPBE)", "signs": "agree"}, "clean": {"rev-vdW-DF2": -1.17, "r²SCAN+rVV10": -1.36, "optB88-vdW": -1.11, "RPBE": -0.96}}, "rise_of_the_top_from_the_clean_face_eV": {"rev-vdW-DF2": 0.01, "r²SCAN+rVV10": 0.04, "optB88-vdW": -0.01, "RPBE": 0.17, "range": "0.18 eV, of values near zero (0.05 eV without RPBE)", "signs": "too near zero to tell"}, "rates": {"about": "By transition-state theory, at kT/h over the highest in free energy of the top and the two sides, with no tunnelling, diffusion or count of equivalent paths. Where two fragments meet, a constant is per site, and is to be multiplied by both coverages. The adsorbate's atoms vibrate harmonically on a rigid slab, with imaginary modes and those under 50 cm⁻¹ raised to that, which understates the entropy of what is loosely bound. They leave out the layer's own vibrations and the entropy of its arrangements.", "°C": [200, 300, 400], "forward": {"rev-vdW-DF2_zero_point_change_to_the_top_eV": -0.08, "rev-vdW-DF2_prefactor_over_the_top_at_300_°C_per_s": "8.5e+11", "log10_rate_constant_per_s": {"rev-vdW-DF2": [12.1, 12.1, 12.1], "r²SCAN+rVV10": [12.5, 12.4, 12.4], "optB88-vdW": [11.8, 11.8, 11.9], "RPBE": [8.4, 9.0, 9.5], "range": [4.1, 3.4, 2.9], "range_without_RPBE": [0.7, 0.6, 0.5]}}, "backward": {"rev-vdW-DF2_zero_point_change_to_the_top_eV": -0.08, "rev-vdW-DF2_prefactor_over_the_top_at_300_°C_per_s": "9.7e+12", "log10_rate_constant_per_s": {"rev-vdW-DF2": [4.2, 5.8, 6.9], "r²SCAN+rVV10": [3.6, 5.3, 6.5], "optB88-vdW": [3.9, 5.5, 6.7], "RPBE": [5.1, 6.5, 7.5], "range": [1.5, 1.2, 1.0], "range_without_RPBE": [0.6, 0.5, 0.4]}}, "from_the_gas": {"about": "Of an ideal gas that is trapped at every collision, and then either leaves or takes this step, on 15 sites a nm². It assumes a free way to where the path begins, which may be a ready hole in the layer, so the real chance may be orders of magnitude lower.", "collisions_per_site_and_s_at_10_Pa": [13000.0, 12000.0, 11000.0], "log10_chance_per_collision_if_the_way_in_is_free": {"rev-vdW-DF2": [-0.1, -0.3, -0.4], "r²SCAN+rVV10": [0.0, -0.1, -0.1], "optB88-vdW": [-0.1, -0.2, -0.4], "RPBE": [-6.8, -6.0, -5.4], "range": [6.8, 5.9, 5.3], "range_without_RPBE": [0.1, 0.2, 0.3]}}}, "in_rev-vdW-DF2": {"apart": {"HCl*": "it lies clear of the slab", "Cl*": "Cl to 1 Ir", "H*": "H to 1 Ir"}, "along_the_path": {"before": {"eV_against_the_top_on_the_structures_mesh": -0.08, "parting_Cl1–H2_Å": 1.3, "bonded": "Cl to 1 Ir"}, "top": {"eV_against_the_top_on_the_structures_mesh": 0.0, "parting_Cl1–H2_Å": 1.43, "bonded": "Cl to 1 Ir"}, "after": {"eV_against_the_top_on_the_structures_mesh": -0.5, "parting_Cl1–H2_Å": 2.69, "bonded": "Cl to 1 Ir; H to 2 Ir"}}, "at_the_top": {"bonds_to_the_slab_Å": {"Cl1–Ir(s)": [2.59]}, "own_bonds_Å": {"Cl1–H2": 1.43}, "bader_charge_e": -0.01, "bader_charges_e": {"Cl1": -0.29, "H2": 0.28}, "work_function_eV": {"the_layer_alone": 5.58, "with_it": 5.78}, "wavenumbers_cm-1": "291i 99 113 214 419 1335", "to_the_nearest_spectators_Å": ["H2–Cl(l) 2.74", "Cl1–Cl(l) 3.41", "Cl1–Cl(l) 3.46"], "structure_Å": "Cl1 0.00 0.00 2.50; H2 -1.21 0.06 1.75; Ir(s) 0.37 -0.14 -0.06; Cl(l) -3.75 -0.96 1.82; Cl(l) 0.40 -3.32 1.82; Cl(l) 3.10 1.40 1.83"}}, "notes": ["HCl* is bound differently on the clean face (Cl to 1 Ir), so the two faces' values are of unlike states."], "doubts": ["The barrier to getting through the layer from the gas has no estimate here, and may be what limits this step.", "Some of these results are doubtful; see the notes after them."], "notes_on_the_results": {"doubts": ["In rev-vdW-DF2 1 of 5 starts of HCl* didn't stay as they were. The lowest of those bonded to a spectator, or changed or pushed off one, 0.17 eV below the given state, which may be short-lived."]}, "run_times": ["a search for a fragment's layers with the learned potential PET-MAD (112 atoms): 2,053 s on 16 vCPUs (AMD EPYC).", "anneals by molecular dynamics, and relaxations with a learned potential, and not DFT (103 atoms): 109 s on one shared H100.", "relaxations with a learned potential, and not DFT (103 atoms): 1 s on one shared H100.", "rev-vdW-DF2 relaxation of a slab in our DFT code, 4 runs (103 atoms): 81 to 131 s each on 16 vCPUs (AMD EPYC).", "rev-vdW-DF2 single point on a slab in our DFT code, with a search for lower electronic states, 3 runs (103 to 105 atoms): 83 to 454 s each on 16 vCPUs (AMD EPYC, Intel Xeon).", "a search for a fragment's poses with the learned potential PET-MAD (98 atoms): 288 s on 16 vCPUs (AMD EPYC).", "a search for a step's saddles with the learned potential PET-MAD, 2 runs (98 to 105 atoms): 979 to 1,035 s each on 16 vCPUs (AMD EPYC).", "a search for a fragment's poses among spectators with the learned potential PET-MAD (105 atoms): 425 s on 16 vCPUs (Intel Xeon).", "rev-vdW-DF2 search for a saddle and its ends in our DFT code, with the learned potential PET-MAD choosing the steps (105 atoms): 1,435 s on 16 vCPUs (Intel Xeon).", "r²SCAN+rVV10 single point on a slab in our DFT code, with a search for lower electronic states, 2 runs (103 to 105 atoms): 203 to 502 s each on 16 vCPUs (AMD EPYC, Intel Xeon).", "optB88-vdW single point on a slab in our DFT code, with a search for lower electronic states, 2 runs (103 to 105 atoms): 69 to 84 s each on 16 vCPUs (AMD EPYC, Intel Xeon).", "RPBE single point on a slab in our DFT code, with a search for lower electronic states, 2 runs (103 to 105 atoms): 46 to 106 s each on 16 vCPUs (AMD EPYC).", "rev-vdW-DF2 force constants of an adsorbate by finite differences in our DFT code (105 atoms): 472 s on 16 vCPUs (AMD EPYC)."]}